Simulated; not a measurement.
{"formula": "LaNi2Zn", "space_group": "R-3m", "property": "plasma frequency and Fermi velocity", "method": {"name": "r²SCAN", "program": "The DFT code and BoltzTraP2 26.3.1", "known_error": "In our tests on 28 metals, its plasma frequencies missed the measured ones by 13% in the median and were mostly too high, most of all in the magnets Fe and FeSn, at 1.7 and 2.6 times the measured."}, "notes": ["BoltzTraP2 interpolated the bands from 6509 irreducible k-points. The sums over the Fermi surface are at 300 K, without spin–orbit coupling. The plasma frequency is Drude's, unscreened. All electrons are taken to have one mean free path λ, which isn't calculated. Correlations that make electrons heavier are left out."], "values": {"plasma_frequency_eV": 3.83, "rms_fermi_velocity_1e5_m_per_s": 4.34, "resistivity_times_mean_free_path_1e-16_ohm_m2": 15.8, "lowest_plasma_frequency_eV": 2.75, "highest_plasma_frequency_eV": 4.28, "resistivity_times_mean_free_path_along_best_axis_1e-16_ohm_m2": 13.3, "resistivity_times_mean_free_path_along_worst_axis_1e-16_ohm_m2": 25.1}, "structure": {"cell": {"a": 4.187, "c": 14.201}, "sites": [["La", "3a", 0, 0, 0], ["Ni", "6c", 0, 0, 0.1934], ["Zn", "3b", 0, 0, 0.5]], "relaxed_in": "r²SCAN", "starting_structure": "a calculated one from the Open Quantum Materials Database"}, "ground_state": {"method": "r²SCAN", "program": "dft", "energy_above_hull_meV_per_atom": 0, "magnetic_order": "none"}, "notes_on_the_results": {"notes": ["The plasma frequency is 4.28 eV in the ab plane and 2.75 along c, with a root mean square of 3.83. On their own k-mesh, these sums have 0.54 states per eV and atom at the Fermi level.", "The resistivity times λ is 13.3 × 10⁻¹⁶ Ω m² in the ab plane and 25.1 along c, with a harmonic mean of 15.8."]}, "run_times": {"this_property": ["r²SCAN single point with band energies, 6 runs (4 atoms, 675 k-points): from 12 s (bands at 146 k-points) to 17 s (bands at 320 k-points) on 4 vCPUs (AMD EPYC), summing to 87 s.", "r²SCAN single point with band energies, 5 runs (4 atoms, 675 k-points): from 8 s (bands at 786 k-points) to 15 s (bands at 2,236 k-points) on 16 vCPUs (AMD EPYC), summing to 62 s.", "BoltzTraP2, band interpolation and Boltzmann transport, 4 runs (4 atoms, 3 bands): from 5 s (146 irreducible k-points) to 29 s (2,236 irreducible k-points) on 4 vCPUs (Intel Xeon), summing to 45 s.", "BoltzTraP2, band interpolation and Boltzmann transport (4 atoms, 3 bands, 6,509 irreducible k-points): 2.5 min on 32 vCPUs (AMD EPYC).", "Together these used 1.7 vCPU-hours."]}}